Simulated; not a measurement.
{"formula": "CsNaPbCl6", "space_group": "P312", "property": "orbital make-up of the electronic states", "method": {"name": "r²SCAN+rVV10, with Löwdin's projections of the states", "program": "our DFT code", "known_error": "In our tests on 61 crystals, our DFT code and VASP agreed within 0.05 eV on a centre and 1 point on a share nine times in ten, but another choice of orbitals often changes a share by 10 to 60% of itself, and typically moves a centre by 0.1 eV, or by 0.3 for an early metal's d and 0.7 for a metal's p."}, "notes": ["Our DFT code projects the states on free atoms' orbitals, made orthogonal by Löwdin's method, and our own script averages over energy, so counts and shares are approximate.", "A shell's centre is the mean energy of the middle 80% of its filled states, over all its element's atoms, and its marks are the means around their 10% and 90% points. Its count includes its share of the bonds, so a formally empty shell has one too.", "Energies are from the valence-band top, and states are counted down to −17 eV. A shell may have gaps between its marks, so its centre is a mean and needn't be a level. Weight in a distant band can pull a mark far out, and the centre too.", "The shares of the highest filled and the lowest empty state are means over any states that are degenerate with them. Those within 0.3 eV can differ, since a flatter band nearby can outweigh that state.", "The rest of the states lies in shells that aren't named, such as most elements' outer s, or in no orbital, as between the atoms. Most metals' empty p shells aren't projected on, so their neighbours' counts and shares take in part of that weight.", "The empty d shell of Cs isn't projected on, so the other atoms' shares take in part of that weight.", "These states are calculated without spin–orbit coupling, which would split Cs 5p and Pb 6p.", "The remaining notes are on the crystal's structure and ground state.", "The gap of a halide in r²SCAN+rVV10 is typically 25 to 35% too narrow, by our tests."], "structure": {"cell": {"a": 6.918, "c": 7.555}, "sites": [["Cs", "1a", 0, 0, 0], ["Na", "1d", "1/3", "2/3", 0.5], ["Pb", "1f", "2/3", "1/3", 0.5], ["Cl", "6l", 0.3792, 0.0235, 0.6963]], "relaxed_in": "r²SCAN+rVV10", "starting_structure": "a calculated one from the Alexandria database"}, "values": {"filled_shells": {"Cs 5p": {"electrons_per_atom": 6.0, "centre_eV": -5.57, "lower_mark_eV": -5.6, "upper_mark_eV": -5.3}, "Pb 6s": {"electrons_per_atom": 1.3, "centre_eV": -7.4, "lower_mark_eV": -14.0, "upper_mark_eV": -6.3}, "Pb 6p": {"electrons_per_atom": 1.6, "centre_eV": null, "lower_mark_eV": null, "upper_mark_eV": -2.4}, "Cl 3p": {"electrons_per_atom": 5.5, "centre_eV": -0.79, "lower_mark_eV": -2.5, "upper_mark_eV": -0.1}}, "shares_within_0.3_eV_of_the_valence_band_top_percent": {"Cl 3p": 99, "the rest": 1}, "shares_within_0.3_eV_of_the_conduction_band_bottom_percent": {"Cl 3p": 62, "Pb 6s": 33, "the rest": 5}, "shares_of_the_highest_filled_state_percent": {"Cl 3p": 99, "the rest": 1}, "shares_of_the_lowest_empty_state_percent": {"Cl 3p": 58, "Pb 6s": 31, "the rest": 11}}, "ground_state": {"method": "r²SCAN+rVV10", "program": "our DFT code", "energy_above_hull_meV_per_atom": 69, "magnetic_order": "none"}, "notes_on_the_results": {"notes": ["Part of Pb 6p lies far down, among the s bands, which pull its lower mark down to −13.3 eV, and can pull its centre too, which comes out at −5.81 eV, so neither is given as a value.", "The highest energy at which Cs 5p holds most of the states is −5.36 eV, and the next band begins 2.75 eV above that."]}, "run_times": {"this_property": ["Our DFT code, r²SCAN+rVV10 single point with density of states (9 atoms, 100 k-points, 800-point k-mesh for the density of states): 35 s on 16 vCPUs (Intel Xeon)."]}}